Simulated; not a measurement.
{"material": "amorphous SiO₂/largely crystalline HfO₂ with an oxide layer of 75% Dy and 25% Sn", "family": "dipole layers between amorphous silica and largely crystalline hafnia", "design": {"dopant": "Dy", "codopant": "Sn", "share": 25}, "added_cations_1e14_per_cm2": {"Dy": 5.44, "Sn": 1.81}, "method": "Learned potentials made this structure. NEP89 quenched the two films, and PET-MAD relaxed them, and then, with every mass set to 25 u, melted the middle of the stack at 5000 K, held it at 3200 K for 4.5 ps, cooled it to 1400 K in 9 ps and then to 100 K, and relaxed it. r²SCAN in our DFT code at 500 eV (PAW, Γ point, dipole correction) then relaxed it for up to 12 steps, towards 0.12 eV/Å. Atoms tagged 0 stayed where the potentials put them, and those tagged 2 moved as one body. The undoped stacks' and crystalline oxides' values were calculated beforehand in our DFT code, with the same PAW files. A threshold shift is the vacuum step of a blank, which is the same stack with a layer of HfO₂, less this stack's. The learned potential is poor for open 4f shells, so it melted Y in place of Dy, and only the DFT relaxation tells the two apart. There Dy is trivalent, with its 4f electrons held in the core, so their levels are left out of the gap.", "check_against_measurements": "This method missed its check: for six elements, differences between mean shifts were 0.32 V off, where 0.25 was allowed and predicting no change gives 0.44. That supports a large change's direction, and not its size. The other quantities are unchecked. Measured with Dy alone, in other stacks: about −0.25 V from a 1 nm cap, of which an unknown share reached the interface (Van Elshocht et al., Journal of Vacuum Science and Technology B 27, 209, 2009). No measured shift was compared for Sn.", "limits": "There is no silicon channel, gate metal or fixed charge, and the layer was put at the interface by hand. The potentials have no explicit long-range electrostatics. PET-MAD's energies favour large dipoles more than r²SCAN's do, so it probably exaggerates differences between layers. The slab's free faces can set its gap. The melt's height is fixed by an assumed volume for each oxide, which the added thickness mostly repeats.", "note": "This is one small glass. Its step scatters from glass to glass by 0.6 to 1.2 V, depending on the layer, so only the mean of many is a prediction. A state's shares are as our DFT code divides it among the atoms, and another division would give other shares.", "caution": "Some of these results are doubtful; see the notes after them.", "zero_of_the_shifts": "The blank only adds HfO₂ to HfO₂, which should shift nothing, yet its vacuum step lies 0.26 ± 0.05 V from that of the stack with no layer, for an unknown cause. So the zero of these shifts is unsure by about that much, and those from the blank were mostly more negative than the measured ones. This layer's mean shift is negative from the blank and positive from the stack with no layer, so the calculation doesn't show which way it moves a threshold.", "threshold_shift_of_all_cells_V": {"mean": -0.245, "standard_error": 0.073, "cells": 123, "mean_from_the_stack_with_no_layer": 0.01}, "r2SCAN": {"vacuum_step_hafnia_less_silica_eV": -1.297, "slab_gap_eV": 2.969, "highest_filled_state_shares": {"O": 0.96, "Si": 0.0, "Hf": 0.04, "Dy": 0.0, "Sn": 0.0}, "lowest_empty_state_shares": {"O": 0.59, "Si": 0.03, "Hf": 0.02, "Dy": 0.03, "Sn": 0.33}, "threshold_shift_V": -0.204, "largest_force_left_eV_per_angstrom": 0.107, "dopants": {"Dy": {"effective_coordination_number": 5.31, "oxygen_bond_angstrom": 2.263, "share_of_its_oxygens_on_Si": 0.59, "share_of_its_oxygens_on_Hf": 0.41}, "Sn": {"effective_coordination_number": 4.35, "oxygen_bond_angstrom": 1.993, "share_of_its_oxygens_on_Si": 0.38, "share_of_its_oxygens_on_Hf": 0.25}}, "Si_O_Si_bridges": 39, "oxygens_on_one_Si": 18, "O_O_bonds": 0}, "structure_from_the_learned_potentials": {"cell_angstrom": [10.5, 10.5, 29.0], "elements": "O Si O O O O Si O O O Si O O O Si O O Si O Si O Si O O O Si O Si Si O Si Si O O O O Si O O O O O Si O O O O O Si Si Si Si O O O O O O O O Si O O Si Si Si O O Si O Si O O Hf O Hf Hf Hf Hf O Hf O Hf Hf O O Hf O Hf O Hf O Hf O O Hf O O O Hf O Hf O O O O O O O O O O Hf O O O O O O O O O O O Hf Hf Hf O Hf O O Hf O O O O Hf O Hf O Hf O O O O Dy O O Dy Sn Dy Dy O O O O O Sn O O Dy O Dy O O", "tags": "010100001001101001000101011101000010001111011110110101011011111010010011112211221221121212112222111112212221122121222111122212211112121112222121111111111111111111111", "positions_angstrom": [[2.121, 7.28, 5.096], [6.238, 8.11, 9.759], [10.264, 1.556, 7.83], [4.13, 0.329, 15.859], [2.691, 8.242, 7.585], [8.355, 8.876, 6.65], [4.831, 10.38, 5.979], [0.05, 10.174, 5.87], [4.32, 2.649, 14.537], [6.27, 8.581, 8.218], [0.687, 0.964, 6.607], [1.94, 1.308, 14.556], [1.211, 2.634, 9.941], [10.127, 7.461, 5.467], [0.588, 8.315, 10.958], [0.096, 8.623, 7.882], [5.405, 4.219, 6.245], [6.15, 5.357, 9.825], [1.073, 3.748, 7.435], [0.381, 2.865, 8.59], [3.674, 9.359, 5.401], [8.586, 3.649, 10.121], [3.021, 3.514, 5.572], [9.48, 8.383, 10.599], [0.8, 4.905, 5.112], [3.324, 1.682, 15.323], [7.182, 4.816, 13.21], [4.557, 6.766, 11.709], [0.868, 6.426, 5.679], [5.775, 5.231, 17.977], [1.425, 3.586, 5.86], [3.498, 0.993, 8.202], [4.831, 1.484, 5.505], [4.603, 10.494, 7.572], [6.978, 9.154, 10.745], [6.742, 6.724, 6.488], [9.913, 8.779, 6.42], [4.023, 2.496, 7.804], [3.526, 0.674, 9.787], [5.309, 1.562, 11.606], [0.209, 1.691, 12.24], [9.1, 4.491, 11.436], [6.857, 8.356, 6.732], [5.191, 5.347, 11.14], [3.154, 6.546, 12.362], [9.608, 3.852, 8.932], [7.064, 4.034, 9.793], [1.055, 6.288, 7.298], [2.756, 7.609, 15.977], [8.68, 4.217, 12.975], [1.317, 7.613, 8.188], [8.35, 8.966, 11.567], [0.813, 2.128, 5.457], [1.157, 9.793, 11.127], [2.126, 0.716, 7.349], [3.707, 10.127, 12.485], [1.31, 4.073, 12.295], [6.137, 9.443, 5.736], [8.646, 2.054, 10.49], [1.314, 7.403, 9.794], [3.881, 0.866, 11.384], [1.822, 6.307, 15.634], [4.387, 7.493, 15.853], [5.452, 5.758, 6.859], [9.138, 1.48, 11.9], [3.242, 7.932, 6.067], [4.287, 6.706, 6.252], [4.772, 7.809, 10.44], [4.372, 2.923, 6.261], [5.309, 5.519, 8.465], [1.407, 2.682, 11.564], [8.269, 8.089, 12.946], [3.246, 2.206, 19.181], [7.464, 2.182, 17.337], [2.537, 3.364, 21.883], [4.287, 4.778, 22.369], [1.102, 5.987, 17.824], [9.838, 0.4, 18.755], [4.287, 10.025, 22.383], [6.041, 5.89, 22.089], [6.135, 5.864, 19.826], [9.536, 3.36, 21.887], [0.787, 4.775, 22.369], [2.308, 8.756, 19.562], [0.833, 7.174, 19.561], [2.536, 0.638, 22.087], [4.315, 3.791, 18.492], [4.286, 8.651, 23.854], [4.058, 0.609, 17.975], [7.783, 3.402, 23.842], [1.437, 2.812, 18.242], [2.632, 4.618, 17.978], [9.538, 2.109, 23.471], [2.536, 8.612, 21.899], [4.283, 3.406, 23.84], [0.788, 10.023, 22.383], [6.489, 0.458, 14.162], [0.399, 3.936, 16.575], [8.378, 3.928, 17.947], [9.261, 3.432, 19.775], [5.636, 9.684, 17.911], [7.789, 4.776, 22.373], [0.786, 6.21, 23.9], [7.982, 9.727, 20.241], [4.287, 0.967, 23.899], [6.034, 3.365, 21.885], [6.034, 8.613, 21.899], [9.655, 9.014, 18.149], [8.129, 0.364, 16.871], [0.788, 0.965, 23.901], [0.79, 3.404, 23.84], [0.66, 7.715, 12.49], [2.537, 7.356, 23.478], [7.836, 4.823, 20.328], [7.792, 6.209, 23.903], [9.537, 0.632, 22.092], [6.039, 0.638, 22.089], [4.938, 7.448, 19.418], [0.296, 1.978, 19.718], [9.749, 6.346, 17.287], [7.466, 7.41, 19.201], [9.538, 5.888, 22.085], [9.535, 8.609, 21.898], [4.287, 6.211, 23.898], [6.056, 9.101, 19.759], [7.786, 10.023, 22.385], [6.037, 2.113, 23.47], [7.396, 6.0, 15.687], [9.036, 4.818, 16.262], [0.596, 9.728, 20.194], [4.519, 4.709, 20.234], [2.538, 2.114, 23.469], [5.536, 2.24, 17.784], [2.536, 5.89, 22.084], [0.231, 1.378, 17.259], [9.892, 0.023, 14.539], [9.421, 8.052, 19.755], [7.787, 0.964, 23.904], [9.538, 7.356, 23.478], [0.787, 8.651, 23.854], [6.039, 7.359, 23.48], [8.298, 1.713, 19.146], [7.782, 8.65, 23.856], [8.261, 2.89, 15.623], [2.934, 2.25, 16.8], [4.751, 9.32, 14.288], [2.483, 8.753, 14.844], [8.685, 10.475, 12.118], [6.026, 2.446, 13.338], [8.043, 10.111, 15.026], [10.48, 2.075, 15.226], [1.424, 9.953, 13.247], [2.404, 7.667, 17.615], [2.743, 1.903, 11.918], [7.072, 6.696, 9.918], [8.438, 2.536, 13.013], [6.854, 8.488, 15.211], [7.125, 6.792, 13.898], [2.37, 10.169, 18.23], [4.206, 9.939, 20.161], [1.418, 5.907, 13.377], [9.688, 4.794, 14.1], [6.134, 7.356, 17.084], [5.482, 7.387, 12.972], [0.394, 4.463, 19.243]]}, "structure_after_r2SCAN": {"cell_angstrom": [10.5, 10.5, 29.0], "elements": "O Si O O O O Si O O O Si O O O Si O O Si O Si O Si O O O Si O Si Si O Si Si O O O O Si O O O O O Si O O O O O Si Si Si Si O O O O O O O O Si O O Si Si Si O O Si O Si O O Hf O Hf Hf Hf Hf O Hf O Hf Hf O O Hf O Hf O Hf O Hf O O Hf O O O Hf O Hf O O O O O O O O O O Hf O O O O O O O O O O O Hf Hf Hf O Hf O O Hf O O O O Hf O Hf O Hf O O O O Dy O O Dy Sn Dy Dy O O O O O Sn O O Dy O Dy O O", "tags": "010100001001101001000101011101000010001111011110110101011011111010010011112211221221121212112222111112212221122121222111122212211112121112222121111111111111111111111", "positions_angstrom": [[2.121, 7.28, 5.096], [6.203, 8.126, 9.753], [10.264, 1.556, 7.83], [4.052, 0.42, 15.708], [2.691, 8.242, 7.585], [8.355, 8.876, 6.65], [4.831, 10.38, 5.979], [0.05, 10.174, 5.87], [4.304, 2.741, 14.396], [6.27, 8.581, 8.218], [0.687, 0.964, 6.607], [1.897, 1.425, 14.419], [1.208, 2.713, 9.943], [10.127, 7.461, 5.467], [0.55, 8.373, 10.892], [0.096, 8.623, 7.882], [5.405, 4.219, 6.245], [6.126, 5.368, 9.833], [1.073, 3.748, 7.435], [0.381, 2.865, 8.59], [3.674, 9.359, 5.401], [8.591, 3.689, 10.044], [3.021, 3.514, 5.572], [9.448, 8.456, 10.507], [0.8, 4.905, 5.112], [3.286, 1.789, 15.172], [7.162, 4.866, 13.042], [4.489, 6.792, 11.646], [0.868, 6.426, 5.679], [5.719, 5.249, 17.755], [1.425, 3.586, 5.86], [3.498, 0.993, 8.202], [4.831, 1.484, 5.505], [4.603, 10.494, 7.572], [6.923, 9.2, 10.719], [6.742, 6.724, 6.488], [9.913, 8.779, 6.42], [4.023, 2.496, 7.804], [3.532, 0.693, 9.779], [5.35, 1.592, 11.576], [0.243, 1.669, 12.171], [9.132, 4.556, 11.327], [6.857, 8.356, 6.732], [5.119, 5.361, 11.108], [3.07, 6.601, 12.267], [9.596, 3.872, 8.843], [7.054, 4.055, 9.787], [1.055, 6.288, 7.298], [2.691, 7.683, 15.847], [8.676, 4.297, 12.852], [1.317, 7.613, 8.188], [8.326, 9.026, 11.488], [0.813, 2.128, 5.457], [1.147, 9.839, 11.026], [2.126, 0.716, 7.349], [3.681, 10.197, 12.44], [1.256, 4.072, 12.352], [6.137, 9.443, 5.736], [8.69, 2.098, 10.414], [1.289, 7.401, 9.79], [3.909, 0.928, 11.356], [1.753, 6.381, 15.513], [4.316, 7.563, 15.72], [5.452, 5.758, 6.859], [9.166, 1.519, 11.822], [3.242, 7.932, 6.067], [4.287, 6.706, 6.252], [4.721, 7.83, 10.38], [4.372, 2.923, 6.261], [5.309, 5.519, 8.465], [1.422, 2.721, 11.559], [8.247, 8.142, 12.862], [3.181, 2.267, 19.006], [7.376, 2.249, 17.14], [2.443, 3.388, 21.644], [4.194, 4.803, 22.129], [1.024, 6.041, 17.672], [9.734, 0.448, 18.498], [4.193, 10.05, 22.143], [5.948, 5.915, 21.849], [6.048, 5.89, 19.608], [9.442, 3.385, 21.648], [0.693, 4.8, 22.129], [2.205, 8.831, 19.349], [0.761, 7.229, 19.385], [2.443, 0.663, 21.847], [4.236, 3.843, 18.239], [4.192, 8.676, 23.615], [3.991, 0.663, 17.829], [7.689, 3.427, 23.602], [1.375, 2.859, 18.084], [2.548, 4.692, 17.809], [9.444, 2.134, 23.231], [2.443, 8.637, 21.659], [4.19, 3.431, 23.6], [0.694, 10.048, 22.143], [6.481, 0.526, 14.112], [0.32, 4.009, 16.395], [8.288, 3.969, 17.758], [9.179, 3.471, 19.563], [5.598, 9.753, 17.692], [7.695, 4.8, 22.133], [0.693, 6.235, 23.66], [7.922, 9.765, 19.984], [4.194, 0.992, 23.66], [5.94, 3.39, 21.645], [5.941, 8.638, 21.66], [9.614, 9.051, 17.9], [8.157, 0.458, 16.708], [0.694, 0.99, 23.661], [0.696, 3.429, 23.6], [0.592, 7.807, 12.432], [2.444, 7.382, 23.239], [7.752, 4.87, 20.096], [7.699, 6.234, 23.663], [9.443, 0.657, 21.852], [5.946, 0.663, 21.849], [4.892, 7.488, 19.138], [0.198, 2.002, 19.5], [9.639, 6.391, 17.21], [7.382, 7.452, 18.985], [9.445, 5.913, 21.845], [9.442, 8.634, 21.658], [4.193, 6.236, 23.659], [5.992, 9.138, 19.525], [7.692, 10.048, 22.145], [5.944, 2.138, 23.23], [7.321, 6.035, 15.524], [8.964, 4.89, 16.116], [0.486, 9.781, 19.96], [4.434, 4.743, 19.995], [2.444, 2.139, 23.229], [5.465, 2.271, 17.599], [2.442, 5.915, 21.844], [0.208, 1.446, 17.047], [9.872, 0.068, 14.41], [9.346, 8.087, 19.499], [7.694, 0.989, 23.665], [9.445, 7.381, 23.239], [0.694, 8.676, 23.615], [5.945, 7.384, 23.24], [8.204, 1.769, 18.944], [7.689, 8.675, 23.616], [8.151, 2.986, 15.428], [2.914, 2.39, 16.639], [4.718, 9.394, 14.22], [2.425, 8.829, 14.731], [8.653, 10.534, 12.04], [6.066, 2.52, 13.294], [8.042, 10.124, 14.902], [10.421, 2.162, 15.046], [1.39, 10.032, 13.156], [2.323, 7.743, 17.467], [2.798, 2.003, 11.859], [7.036, 6.716, 9.959], [8.51, 2.61, 12.919], [6.832, 8.531, 15.08], [7.076, 6.831, 13.753], [2.286, 10.252, 18.022], [4.127, 9.979, 19.921], [1.345, 5.989, 13.308], [9.628, 4.936, 13.984], [6.078, 7.383, 16.918], [5.415, 7.42, 12.893], [0.327, 4.505, 19.081]]}, "notes_on_the_results": {"known_limit": "Where our DFT code holds a lanthanide's 4f shell in the core, it uses pslibrary's PAW files with an added f projector. That projector was set by agreement with VASP, so a repeat in VASP isn't wholly independent. "}, "run_times": ["melt and quench of 2 cells with the learned potential PET-MAD, 64 runs (165 atoms): 2,145 to 5,283 s each on 4 vCPUs (AMD EPYC, Intel Xeon).", "r²SCAN relaxation in our DFT code, 126 runs (165 atoms): 118 to 1,327 s each on 16 vCPUs (AMD EPYC, Intel Xeon).", "HSE06 single point in our DFT code, 4 runs (165 atoms): 868 to 1,175 s each on 16 vCPUs (AMD EPYC, Intel Xeon)."]}